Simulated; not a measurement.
{"formula": "TaO(PO4)", "space_group": "P4/n", "property": "spin–orbit splittings at the band edges", "method": {"name": "r²SCAN with spin–orbit coupling", "program": "dft", "known_error": "In our tests on 11 semiconductors with no atom heavier than tellurium, r²SCAN's split-off energies were typically 5% under the measured ones (in Carrier and Wei, arXiv:cond-mat/0403409), while its gaps are usually too narrow, and its spin splittings have had only one test against measurement (Sakano et al., arXiv:1205.3005)."}, "notes": ["The bands, and so the gap, were made self-consistent with spin–orbit coupling, with no atom moved.", "The crystal has an inversion, which with time reversal keeps every level twofold, so no band's spins are split.", "Coordinates of k are in the reciprocal axes of the conventional cell.", "The remaining notes are on the crystal's structure and ground state.", "In a wide-gap oxide of Ti, V, Nb, Ta, Mo or W, the gap in r²SCAN is typically 0 to 15% below the measured edge of absorption, by our tests."], "caution": "The crystal's structure or ground state is in some doubt; see the notes after the results.", "values": {"r²SCAN_gap_without_the_coupling_eV": 4.42, "r²SCAN_gap_with_the_coupling_eV": 4.32, "valence_top_at": "R", "conduction_bottom_at": "near k = (0.46, 0.46, 0)", "valence_spin_splitting_meV": 0, "valence_spin_splitting_coefficient_α_eV_Å": 0, "conduction_spin_splitting_meV": 0, "conduction_spin_splitting_coefficient_α_eV_Å": 0}, "structure": {"origin_choice": 2, "cell": {"a": 6.447, "c": 3.998}, "sites": [["Ta", "2c", 0.25, 0.25, 0.2677], ["P", "2a", 0.25, 0.75, 0], ["O", "2c", 0.25, 0.25, 0.7206], ["O", "8g", 0.0557, 0.738, 0.7821]], "relaxed_in": "r²SCAN", "starting_structure": "a calculated one from the Materials Project"}, "ground_state": {"method": "r²SCAN", "program": "dft", "energy_above_hull_meV_per_atom": 20, "magnetic_order": "none"}, "notes_on_the_results": {"notes": ["Without the coupling, neither edge is a threefold level that lies clear of the other bands, so no split-off energy is given.", "The remaining notes are on the crystal's structure and ground state.", "The crystal lies 20 meV per atom above another structure of this formula, one from the Materials Project in space group Pnma."]}, "run_times": {"this_property": ["r²SCAN+SOC single point with band energies (14 atoms, 54 k-points, with a search for the band edges over many further k-points): 7 s on 16 vCPUs (AMD EPYC)."]}}